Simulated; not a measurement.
{"formula": "PbMgSn2Cl8", "space_group": "P2/m", "property": "refractive index and optical absorption", "method": {"name": "r²SCAN+rVV10 by independent particles, moved to HSE06's gap, without excitons, local fields, phonons or spin–orbit coupling", "program": "dft", "known_error": "In our tests on 54 crystals with direct gaps over 1.2 eV, it missed the refractive index measured below the gap by 3% on average, while Abbe numbers were about a quarter too high, and absorption near the edge was often only half the measured."}, "notes": ["If p, d or f levels of Pb form a band edge, spin–orbit coupling mixes them, which can brighten a weak or forbidden transition, though not one that parity forbids, and can shrink the spread between polarisations.", "The onsets share the error of HSE06's gap. In our tests on ten halides of Tl or Pb, HSE06 without spin–orbit coupling missed the measured gap by 0.3 eV on average, either way.", "In our tests on five halides of Tl or Pb, HSE06's gap with the coupling was 0.4 to 1.0 eV narrower than the measured one.", "Coordinates of k are in the reciprocal axes of the conventional cell.", "The remaining notes are on the crystal's structure and ground state.", "Without spin–orbit coupling, the gap in r²SCAN+rVV10 of a halide of Tl or Pb is typically about 10% too narrow.", "With spin–orbit coupling a gap in r²SCAN+rVV10 is usually too narrow, so it needn't be nearer the real one than the gap without."], "caution": "Some of these results are doubtful; see the notes after them.", "values": {"refractive_index_at_long_wavelengths": 2.04, "electronic_permittivity": 4.15, "refractive_index_at_589_nm": 2.12, "refractive_index_at_589_nm_by_polarisation": {"along c": 2.11, "along a": 2.11, "along b": 2.14}, "birefringence_at_long_wavelengths": 0.041, "birefringence_at_589_nm": 0.038, "abbe_number": 17, "onset_of_direct_absorption_at_1_per_μm_eV": 3.88, "onset_above_band_gap_eV": 0.23, "onset_of_direct_absorption_at_10_per_μm_eV": 4.05, "direct_absorption_at_589_nm_per_μm": 0, "efficiency_of_an_ideal_solar_cell_0.5_μm_thick_by_direct_absorption_percent": 0.2}, "structure": {"cell": {"a": 6.255, "b": 8.284, "c": 6.499, "beta": 90.34}, "sites": [["Pb", "1a", 0, 0, 0], ["Mg", "1b", 0, 0.5, 0], ["Sn", "2l", 0.5, 0.2644, 0.5], ["Cl", "2m", 0.2564, 0, 0.6369], ["Cl", "2n", 0.2241, 0.5, 0.6775], ["Cl", "4o", 0.2354, 0.279, 0.1436]], "relaxed_in": "r²SCAN+rVV10", "starting_structure": "a calculated one from the Alexandria database"}, "ground_state": {"method": "r²SCAN+rVV10", "program": "dft", "energy_above_hull_meV_per_atom": 77, "magnetic_order": "none"}, "notes_on_the_results": {"notes": ["Every transition is moved up by 0.56 eV, which makes the least direct gap 3.78 eV, as in HSE06. The band gap in HSE06 is 3.65 eV, and without phonons nothing is absorbed between the two.", "The transition across r²SCAN+rVV10's least direct gap, at the zone-boundary point k = (0.5, 0, 0), is weak: its Kane energy 2|p|²/m is 0.39 eV, as a mean over polarisations. The first transition at that point whose mean Kane energy is 1 eV or more lies 0.43 eV higher.", "Some polarisation reaches 1 per μm at 3.81 eV, and at 4.08 eV all of them do, a spread of 0.27 eV. The first polarisation lies along b and the last at 30° from a, 90° apart.", "Up to 11 eV, the mean ε₂, smoothed by 0.1 eV, has peaks of 3.6 at 4.5 eV and 6.7 at 6.6 eV.", "Spin–orbit coupling, which is left out, narrows the least direct gap by 0.57 eV, and may move the onsets by as much."]}, "run_times": {"this_property": ["HSE06 single point with band energies (12 atoms, 20 k-points, bands at 9 k-points): 9 s on 16 vCPUs (AMD EPYC).", "r²SCAN+rVV10 single point with independent-particle optics (12 atoms, 60 k-points, 115 bands, k·p interpolation between the k-points): 57 s on 4 vCPUs (AMD EPYC).", "r²SCAN+rVV10 single point with independent-particle optics (12 atoms, 60 k-points, 1 k-point for the optics, 26 empty bands): 38 s on 4 vCPUs (Intel Xeon).", "Together these used 8.7 vCPU-minutes."]}}